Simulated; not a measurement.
{"formula": "KGdP4O12", "space_group": "C2/c", "property": "Mössbauer parameters", "of": {"nucleus": "155Gd"}, "method": {"name": "r²SCAN", "program": "dft", "known_error": "In our tests its isomer shifts missed 17 measured ones by 0.02 mm/s on average, of a range of 0.7."}, "notes": ["The parameters are for atoms at rest. Velocities are for the γ ray of 86.5 keV. The coupling is eQVzz, for the ground level's tabulated quadrupole moment Q of +1270 mb (Stone, IAEA, INDC(NDS)-0833, 2021).", "The isomer shift is against a source in SmPd₃, from the density at the nucleus by a straight line that is fitted to the measured shifts of 17 sites. Thirteen of those sites are in closely related silicides, and none is in an oxide. In our tests on three metals, Vzz was 0.4 to 1.6 times the measured one.", "Spin–orbit coupling is left out, which can move the gradients at and beside Gd. In our tests it moved some heavy elements' by next to nothing, and Bi's in Bi₂Se₃ by over half.", "The gradients are those of the magnetic state, whose order, uneven filling of the orbitals or slight distortion can give a site a gradient or an asymmetry that the structure's symmetry forbids.", "Where the asymmetry is near 1, the signs and Vzz's axis say little.", "The remaining notes are on the crystal's structure and ground state.", "The gap in r²SCAN is typically 20 to 30% too narrow, by our tests.", "r²SCAN can choose the wrong magnetic order, or give one to a crystal that really has none."], "caution": "The crystal's structure or ground state is in some doubt; see the notes after the results.", "structure": {"cell": {"a": 7.847, "b": 12.37, "c": 10.522, "beta": 110.78}, "sites": [["K", "4e", 0, 0.1837, 0.25], ["Gd", "4e", 0, 0.8805, 0.25], ["P", "8f", 0.0422, 0.3285, 0.9991], ["P", "8f", 0.2179, 0.4771, 0.4399], ["O", "8f", 0.0588, 0.2429, 0.5983], ["O", "8f", 0.0688, 0.428, 0.9125], ["O", "8f", 0.0948, 0.3722, 0.4293], ["O", "8f", 0.1491, 0.0126, 0.4184], ["O", "8f", 0.2117, 0.2989, 0.1138], ["O", "8f", 0.2196, 0.0264, 0.6771]], "relaxed_in": "r²SCAN", "starting_structure": "a measured one from the Crystallography Open Database"}, "values": {"sites": {"Gd": {"isomer_shift_mm_per_s": 0.61, "quadrupole_coupling_mm_per_s": -1.86, "Vzz_1e21_V_per_m2": -4.23, "asymmetry": 0.96, "Vzz_axis": "at 59° to its shortest bond (to O)"}}}, "ground_state": {"method": "r²SCAN", "program": "dft", "energy_above_hull_meV_per_atom": 0, "magnetic_order": "ferromagnetic", "kind_of_order_is_decided_in_this_method": false}, "notes_on_the_results": {"notes": ["No hyperfine field is given, since in our tests at Eu and Gd its contact part was 3 to 8 times the whole measured field.", "The remaining notes are on the crystal's structure and ground state.", "The magnetic order is undecided, since the lowest states are too close to rank with confidence."]}, "run_times": {"this_property": ["r²SCAN single point with electric field gradients (36 atoms, 100 k-points, spin-polarised): 68 s on 16 vCPUs (AMD EPYC)."]}}